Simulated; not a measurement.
{"formula": "K2GeCl4F2", "space_group": "C2/m", "property": "orbital make-up of the electronic states", "method": {"name": "r²SCAN, with Löwdin's projections of the states", "program": "our DFT code", "known_error": "In our tests on 61 crystals, our DFT code and VASP agreed within 0.05 eV on a centre and 1 point on a share nine times in ten, but another choice of orbitals often changes a share by 10 to 60% of itself, and typically moves a centre by 0.1 eV, or by 0.3 for an early metal's d and 0.7 for a metal's p."}, "notes": ["Our DFT code projects the states on free atoms' orbitals, made orthogonal by Löwdin's method, and our own script averages over energy, so counts and shares are approximate.", "A shell's centre is the mean energy of the middle 80% of its filled states, over all its element's atoms, and its marks are the means around their 10% and 90% points. Its count includes its share of the bonds, so a formally empty shell has one too.", "What a shell has below the lowest energy that is counted, as in the 2s bands of N, O and F, is left out, so its count can be short.", "Energies are from the valence-band top, and states are counted down to −12 eV, or −17 for K 3p and Ge 4s. A shell may have gaps between its marks, so its centre is a mean and needn't be a level. Weight in a distant band can pull a mark far out, and the centre too.", "The shares of the highest filled and the lowest empty state are means over any states that are degenerate with them. Those within 0.3 eV can differ, since a flatter band nearby can outweigh that state.", "The rest of the states lies in shells that aren't named, such as most elements' outer s, or in no orbital, as between the atoms. Most metals' empty p shells aren't projected on, so their neighbours' counts and shares take in part of that weight.", "The remaining notes are on the crystal's structure and ground state.", "The gap of a halide in r²SCAN is typically 25 to 35% too narrow, by our tests."], "structure": {"cell": {"a": 11.123, "b": 6.87, "c": 6.834, "beta": 126.86}, "sites": [["K", "4i", 0.25, 0, 0.7931], ["Ge", "2a", 0, 0, 0], ["Cl", "8j", 0.0304, 0.237, 0.265], ["F", "4i", 0.1986, 0, 0.1437]], "relaxed_in": "r²SCAN", "starting_structure": "a calculated one, made by putting other elements into a structure from the Materials Project or the Crystallography Open Database and relaxing it with the learned potential PET-OMat"}, "values": {"filled_shells": {"K 3p": {"electrons_per_atom": 6.0, "centre_eV": -11.37, "lower_mark_eV": -11.4, "upper_mark_eV": -11.3}, "Ge 4s": {"electrons_per_atom": 0.9, "centre_eV": -8.45, "lower_mark_eV": -14.6, "upper_mark_eV": -6.8}, "Ge 4p": {"electrons_per_atom": 1.0, "centre_eV": -4.14, "lower_mark_eV": -4.9, "upper_mark_eV": -2.3}, "Cl 3p": {"electrons_per_atom": 5.5, "centre_eV": -1.42, "lower_mark_eV": -3.4, "upper_mark_eV": -0.6}, "F 2p": {"electrons_per_atom": 5.6, "centre_eV": -3.29, "lower_mark_eV": -5.4, "upper_mark_eV": -1.8}}, "shares_within_0.3_eV_of_the_valence_band_top_percent": {"Cl 3p": 99}, "shares_within_0.3_eV_of_the_conduction_band_bottom_percent": {"Ge 4s": 40, "Cl 3p": 30, "F 2p": 13, "the rest": 17}, "shares_of_the_highest_filled_state_percent": {"Cl 3p": 100}, "shares_of_the_lowest_empty_state_percent": {"Ge 4s": 39, "Cl 3p": 28, "F 2p": 12, "the rest": 21}}, "ground_state": {"method": "r²SCAN", "program": "our DFT code", "energy_above_hull_meV_per_atom": 25, "magnetic_order": "none"}, "notes_on_the_results": {"notes": ["The highest energy at which K 3p holds most of the states is −11.26 eV, and the next band begins 3.60 eV above that."]}, "run_times": {"this_property": ["Our DFT code, r²SCAN single point with density of states (9 atoms, 5×5×5 k-mesh, 12×12×12 k-mesh for the density of states): 39 s on 16 vCPUs (Intel Xeon)."]}}